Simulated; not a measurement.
{"material": "HfO2 with Ba on 3.12% of the cation sites and compensating vacancies on 1.56% of the O sites, as a (001) film at -2% biaxial strain", "wanted": "its permittivity, stiffness and piezoelectric constants", "series": ["Fluorite oxides with 1 Ba on cation sites and 1 anion vacancy, in a cell of 32 formula units, as a (001) film at -2% strain: the host changes", "HfO2 with 1 X on cation sites and 1 anion vacancy, in a cell of 32 formula units, as a (001) film at -2% strain: the element X changes", "HfO2 with 1 Ba on cation sites and 1 anion vacancy, in a cell of 32 formula units, as a (001) film: the strain changes", "HfO2 with n Ba on cation sites and n anion vacancies, in a cell of 32 formula units, as a (001) film at -2% strain: the number n changes"], "method": "Plane-wave PAW DFT in our DFT code, at 0 K, in a neutral periodic cell of 32 formula units, Hf31BaO63, with a smooth cutoff centred at 570 eV (510 in HSE06). Structures were searched with the learned potential PET-MAD, and relaxed on the forces of r²SCAN+rVV10. The cations are in one fixed quasi-random arrangement. Vacancies and guest anions are on the lowest sites that a search of each stress-free phase found. The search for the tetragonal phase leans against forms in which Hf and Zr lose their eighth bond, so such a form can lie lower. The film is a bulk cell with no surfaces, whose plane is held at this strain from the same composition's stress-free polar phase (positive is tensile). It can stretch and shear out of that plane. The other phases are clamped to that plane, each in the lowest of the orientations that fit it best. One that wasn't found may last in an orientation that fits less well. Values in r²SCAN, PBEsol and LDA are each relaxed again in that functional, on its own lattice. Gaps are between the last filled and the first empty level on four k-points that include Γ, after a search for lower electronic states, and HSE06's are on the r²SCAN+rVV10 structures. Optical permittivities and Born charges are by perturbation theory, on k-points that our DFT code refines. The ions' harmonic response, the stiffness and the Berry phases are by finite differences on the k-point (¼, ¼, ¼).", "definitions": "Permittivities are relative and at fixed strain, stiffnesses are at fixed field, and piezoelectric constants are the proper ones. All are those of one domain, with no part from moving walls, hopping defects or a change of phase. Axes 1, 2 and 3 are x, y and z, which lie along or near each cell's a, b and c. In the polar phase a is the long axis, and c points along the polarisation as counted from the fluorite structure. The tetragonal phase has a cell like the fluorite's, and its fourfold axis is that of its largest shift, which is usually a. d33f is along the normal of the film, with the plane across it clamped. A mean is a third of the trace. Stiffnesses are the slopes of the stress in the strained state, and C13 is that of σ3. The effective polar frequency is that at which one vibration with all the Born charges' strength would give the ions' part of the permittivity. The shifts are means along axis 3, for a field or a strain along it, and linearity is tested only there. Coordinations are Hoppe's effective ones.", "known_errors": ["Mean errors of r²SCAN+rVV10 against measurements at room temperature, with marks that were set beforehand: monoclinic and polar fluorites' static permittivity, 17% on 4 values (mark 25%); bulk yttria-stabilised zirconia's static permittivity, 21% on 4 values (mark 20%) and 44% on 1 change with doping, which misses; doped tetragonal and cubic films' static permittivity, 41% on 6 values (mark 25%), which misses; yttria-stabilised zirconia's optical permittivity, 9% on 1 value (mark 10%).", "For HfO2 and its alloys alone, the sizes were off by these amounts: static permittivity −31 to +145% (8 values).", "For ZrO2 and its alloys alone, the sizes were off by these amounts: static permittivity −11 to +27% (6 values); optical permittivity +9% (1 value).", "Laboratories differ by up to about half on these permittivities. Stiffnesses, piezoelectric constants, strained films and uncompensated vacancies weren't checked against measurements.", "Against denser k-meshes, in one or two doped cells, the semilocal permittivities, stiffnesses and e33 moved by 0.2% at most, and the shears' e by under 2%, but the one k-point splits tetragonal HfO2's two equal principal values by up to 6%.", "In 16 polar cells VASP, along our DFT code's patterns of shifts, differed on average by 2.9% in the ions' part of ε33, 3.7% in e33 and 0.6% in C33.", "In 3 doped hafnias, the standard deviation between two or three quasi-random arrangements was 0 to 2% in the monoclinic phase's mean static permittivity, 1 to 5% in the polar one's, 18 to 39% in the tetragonal one's and 7 to 43% in e33.", "In 5 doped zirconias, the standard deviation between two or three quasi-random arrangements was 0 to 1% in the monoclinic phase's mean static permittivity, 1 to 10% in the polar one's, 2 to 7% in the tetragonal one's and 3 to 32% in e33."], "doubts": ["Some of these results are doubtful; see the notes after them."], "phases": {"polar orthorhombic (Pca2₁)": {"mean_static_permittivity": {"r²SCAN+rVV10": 19.8, "r²SCAN": 20.3, "PBEsol": 21.0, "LDA": 20.1}, "static_permittivity_normal_to_the_film": {"r²SCAN+rVV10": 21.5, "r²SCAN": 21.9, "PBEsol": 22.4, "LDA": 21.4}, "static_permittivity_11_22_33": {"r²SCAN+rVV10": [17.8, 20.2, 21.5], "r²SCAN": [18.3, 20.7, 21.9], "PBEsol": [18.9, 21.8, 22.4], "LDA": [18.1, 20.9, 21.4]}, "mean_optical_permittivity": {"r²SCAN+rVV10": 4.73, "r²SCAN": 4.71, "PBEsol": 5.14, "LDA": 5.16}, "e33_C_per_m2": {"r²SCAN+rVV10": -0.89, "r²SCAN": -0.7, "PBEsol": -0.83, "LDA": -1.06}, "e31_C_per_m2": {"r²SCAN+rVV10": -0.92, "r²SCAN": -1.03, "PBEsol": -0.89, "LDA": -0.76}, "e32_C_per_m2": {"r²SCAN+rVV10": -1.63, "r²SCAN": -1.57, "PBEsol": -1.57, "LDA": -1.6}, "e15_C_per_m2": {"r²SCAN+rVV10": -0.06, "r²SCAN": -0.09, "PBEsol": -0.04, "LDA": 0.0}, "e24_C_per_m2": {"r²SCAN+rVV10": 0.68, "r²SCAN": 0.68, "PBEsol": 0.72, "LDA": 0.74}, "d33f_pm_per_V": {"r²SCAN+rVV10": -2.19, "r²SCAN": -1.72, "PBEsol": -2.14, "LDA": -2.62}, "C11_C22_C33_GPa": {"r²SCAN+rVV10": [455, 385, 408], "r²SCAN": [442, 387, 410], "PBEsol": [432, 367, 391], "LDA": [461, 382, 406]}, "C23_C13_C12_GPa": {"r²SCAN+rVV10": [142, 138, 191], "r²SCAN": [141, 133, 183], "PBEsol": [137, 136, 184], "LDA": [144, 150, 201]}, "C44_C55_C66_GPa": {"r²SCAN+rVV10": [100, 103, 144], "r²SCAN": [98, 98, 140], "PBEsol": [92, 95, 135], "LDA": [97, 103, 144]}, "gap_eV": {"r²SCAN+rVV10": 4.58, "r²SCAN": 4.6, "PBEsol": 4.0, "LDA": 3.98, "HSE06": 5.67}, "lattice_constants_A": {"r²SCAN+rVV10": [5.148, 4.919, 5.138], "r²SCAN": [5.164, 4.932, 5.153], "PBEsol": [5.144, 4.92, 5.138], "LDA": [5.098, 4.879, 5.095]}, "what_explains_them_in_r²SCAN+rVV10": {"angles_deg": [90.1, 90.2, 90.0], "volume_per_cation_site_A3": 32.52, "density_g_per_cm3": 10.656, "by_element": {"Ba": {"coordination": 6.9, "bond_A": 2.573, "bader_charge_e": 1.52, "mean_born_charge_e": 2.89, "shift_against_O_pm_per_MV_per_cm": 0.53, "shift_against_O_pm_per_percent_of_strain": -1.43}, "Hf": {"coordination": 6.7, "bond_A": 2.113, "bader_charge_e": 2.72, "mean_born_charge_e": 5.19, "shift_against_O_pm_per_MV_per_cm": 0.68, "shift_against_O_pm_per_percent_of_strain": -0.78}, "O": {"coordination": 3.3, "bond_A": 2.113, "bader_charge_e": -1.36, "mean_born_charge_e": -2.6}}, "mean_stress_in_the_plane_GPa": -9.8, "anions'_mean_polar_shift_A": 0.305, "vacancies'_and_guest_anions'_sites": [{"what": "anion vacancy", "bonded_sites": ["Ba", "Hf", "Hf"], "nearest_dopant_A": 2.0}], "effective_polar_frequency_per_cm": 323, "ions'_part_of_the_permittivity_33": {"linear": 16.9, "between fields of ±1 MV/cm": 16.9}, "with_the_ions_clamped": {"e33_C_per_m2": 0.61, "C33_GPa": 453}, "ions'_part_of_e33_C_per_m2": {"linear": -1.51, "between strains of ±0.5%": -1.51}}}, "tetragonal (P4₂/nmc)": {"orientation": "It has its fourfold axis in the film's plane.", "mean_static_permittivity": {"r²SCAN+rVV10": 28.8, "r²SCAN": 30.6, "PBEsol": 31.4, "LDA": 29.1}, "static_permittivity_normal_to_the_film": {"r²SCAN+rVV10": 27.0, "r²SCAN": 28.4, "PBEsol": 29.3, "LDA": 27.4}, "static_permittivity's_principal_values": {"r²SCAN+rVV10": [24.9, 26.5, 35.0], "r²SCAN": [26.0, 28.0, 37.9], "PBEsol": [26.7, 28.4, 39.0], "LDA": [25.2, 26.5, 35.5]}, "mean_optical_permittivity": {"r²SCAN+rVV10": 4.75, "r²SCAN": 4.72, "PBEsol": 5.16, "LDA": 5.18}, "gap_eV": {"r²SCAN+rVV10": 4.64, "r²SCAN": 4.67, "PBEsol": 4.08, "LDA": 4.05, "HSE06": 5.81}, "lattice_constants_A": {"r²SCAN+rVV10": [5.148, 4.919, 5.169], "r²SCAN": [5.164, 4.932, 5.184], "PBEsol": [5.144, 4.92, 5.165], "LDA": [5.098, 4.879, 5.118]}, "share_of_Hf_and_Zr_with_eight_bonds_of_those_that_vacancies_allow": {"r²SCAN+rVV10": 0.55, "r²SCAN": 0.55, "PBEsol": 0.55, "LDA": 0.55}, "what_explains_them_in_r²SCAN+rVV10": {"angles_deg": [91.3, 89.2, 90.0], "volume_per_cation_site_A3": 32.71, "density_g_per_cm3": 10.595, "by_element": {"Ba": {"coordination": 8.5, "bond_A": 2.611, "bader_charge_e": 1.54, "mean_born_charge_e": 2.8, "shift_against_O_pm_per_MV_per_cm": 0.73}, "Hf": {"coordination": 6.7, "bond_A": 2.125, "bader_charge_e": 2.73, "mean_born_charge_e": 5.24, "shift_against_O_pm_per_MV_per_cm": 0.86}, "O": {"coordination": 3.4, "bond_A": 2.13, "bader_charge_e": -1.37, "mean_born_charge_e": -2.62}}, "mean_stress_in_the_plane_GPa": -7.1, "anions'_mean_tetragonal_shift_along_a_b_c_A": [0.16, 0.03, 0.16], "vacancies'_and_guest_anions'_sites": [{"what": "anion vacancy", "bonded_sites": ["Ba", "Hf", "Hf", "Hf"], "nearest_dopant_A": 2.4}], "effective_polar_frequency_per_cm": 255, "ions'_part_of_the_permittivity_33": {"linear": 22.3, "between fields of ±1 MV/cm": 22.3}}}, "monoclinic (P2₁/c)": {"orientation": "It has its long axis (when stress-free) along the film's normal and its twofold axis in the film's plane.", "mean_static_permittivity": {"r²SCAN+rVV10": 16.8, "r²SCAN": 17.1, "PBEsol": 17.7, "LDA": 16.9}, "static_permittivity_normal_to_the_film": {"r²SCAN+rVV10": 14.9, "r²SCAN": 15.2, "PBEsol": 15.5, "LDA": 14.8}, "static_permittivity's_principal_values": {"r²SCAN+rVV10": [14.3, 17.8, 18.3], "r²SCAN": [14.5, 18.3, 18.6], "PBEsol": [15.0, 18.8, 19.3], "LDA": [14.3, 17.9, 18.6]}, "mean_optical_permittivity": {"r²SCAN+rVV10": 4.61, "r²SCAN": 4.58, "PBEsol": 4.99, "LDA": 5.03}, "gap_eV": {"r²SCAN+rVV10": 4.61, "r²SCAN": 4.61, "PBEsol": 3.99, "LDA": 3.94, "HSE06": 5.72}, "lattice_constants_A": {"r²SCAN+rVV10": [5.148, 4.919, 5.337], "r²SCAN": [5.164, 4.932, 5.367], "PBEsol": [5.144, 4.92, 5.353], "LDA": [5.098, 4.879, 5.298]}, "what_explains_them_in_r²SCAN+rVV10": {"angles_deg": [97.8, 90.1, 90.0], "volume_per_cation_site_A3": 33.47, "density_g_per_cm3": 10.353, "by_element": {"Ba": {"coordination": 5.8, "bond_A": 2.531, "bader_charge_e": 1.52, "mean_born_charge_e": 2.91, "shift_against_O_pm_per_MV_per_cm": 0.59}, "Hf": {"coordination": 6.6, "bond_A": 2.106, "bader_charge_e": 2.71, "mean_born_charge_e": 5.13, "shift_against_O_pm_per_MV_per_cm": 0.42}, "O": {"coordination": 3.3, "bond_A": 2.107, "bader_charge_e": -1.36, "mean_born_charge_e": -2.57}}, "mean_stress_in_the_plane_GPa": -9.5, "vacancies'_and_guest_anions'_sites": [{"what": "anion vacancy", "bonded_sites": ["Ba", "Hf", "Hf"], "nearest_dopant_A": 2.0}], "effective_polar_frequency_per_cm": 356, "ions'_part_of_the_permittivity_33": {"linear": 10.5, "between fields of ±1 MV/cm": 10.5}}}}, "changes": {"from": "HfO2 with Ba on 3.12% of the cation sites and compensating vacancies on 1.56% of the O sites, as a (001) film at 0% biaxial strain", "the polar phase's static permittivity normal to the film": {"r²SCAN+rVV10": -0.7, "r²SCAN": -1.1, "PBEsol": -0.8, "LDA": -0.5, "methods_agree_on_the_sign": "yes"}, "the polar phase's e33, in C/m²": {"r²SCAN+rVV10": 0.52, "r²SCAN": 0.59, "PBEsol": 0.52, "LDA": 0.45, "methods_agree_on_the_sign": "yes"}, "the polar phase's d33 with its plane clamped, in pm/V": {"r²SCAN+rVV10": 1.52, "r²SCAN": 1.65, "PBEsol": 1.56, "LDA": 1.4, "methods_agree_on_the_sign": "yes"}, "the tetragonal phase's static permittivity normal to the film, with its fourfold axis in the film's plane": {"r²SCAN+rVV10": -5.6, "r²SCAN": -6.2, "PBEsol": -5.5, "LDA": -5.1, "methods_agree_on_the_sign": "yes", "note": "In at least one method the other case's tetragonal cell is far from its pure phase."}, "the monoclinic phase's static permittivity normal to the film, with its long axis (when stress-free) along the film's normal and its twofold axis in the film's plane": {"r²SCAN+rVV10": -0.2, "r²SCAN": -0.4, "PBEsol": -0.3, "LDA": -0.2, "methods_agree_on_the_sign": "too close to tell"}}, "r²SCAN+rVV10_structure_of_the_polar_phase": {"cell_A": [[10.296, 0.0, 0.0], [0.0, 9.837, 0.0], [-0.036, -0.016, 10.276]], "fractional_positions": {"Ba": "0.0073 0.0398 0.0085", "Hf": "0.9794 0.9883 0.5039; 0.0132 0.7606 0.7550; 0.0140 0.7581 0.2512; 0.9831 0.4808 0.9984; 0.9807 0.4934 0.5021; 0.0170 0.2604 0.7385; 0.0109 0.2657 0.2701; 0.7668 0.9854 0.7472; 0.7641 0.9864 0.2506; 0.7391 0.7627 0.0015; 0.7318 0.7584 0.5005; 0.7664 0.4873 0.7508; 0.7649 0.4903 0.2477; 0.7260 0.2563 0.0001; 0.7275 0.2563 0.4979; 0.4811 0.9857 0.0002; 0.4804 0.9862 0.5006; 0.5179 0.7579 0.7511; 0.5159 0.7583 0.2500; 0.4885 0.4939 0.9984; 0.4817 0.4897 0.4978; 0.5184 0.2562 0.7466; 0.5139 0.2572 0.2490; 0.2649 0.9833 0.7522; 0.2643 0.9844 0.2547; 0.2314 0.7553 0.0002; 0.2292 0.7581 0.5015; 0.2669 0.4922 0.7459; 0.2640 0.4905 0.2449; 0.2539 0.2640 0.9871; 0.2357 0.2570 0.4958", "O": "0.8672 0.8518 0.8722; 0.8767 0.8460 0.6246; 0.8697 0.8507 0.3792; 0.8719 0.8397 0.1338; 0.9351 0.5803 0.8194; 0.8122 0.5855 0.5686; 0.9331 0.5832 0.3186; 0.8136 0.5782 0.0623; 0.8730 0.3373 0.8757; 0.8772 0.3515 0.6232; 0.8649 0.3528 0.3783; 0.8845 0.3411 0.1267; 0.9381 0.0812 0.7645; 0.8041 0.0785 0.5483; 0.9376 0.0829 0.3043; 0.7885 0.0885 0.0753; 0.6178 0.8959 0.8780; 0.6273 0.8955 0.6256; 0.6166 0.8943 0.3762; 0.6257 0.8966 0.1267; 0.6852 0.6600 0.8151; 0.5622 0.6612 0.5656; 0.6835 0.6592 0.3175; 0.5671 0.6620 0.0685; 0.6201 0.3965 0.8727; 0.6287 0.3960 0.6240; 0.6163 0.3963 0.3734; 0.6306 0.3944 0.1247; 0.6837 0.1584 0.8160; 0.5601 0.1600 0.5672; 0.6806 0.1615 0.3161; 0.5469 0.1661 0.0614; 0.3714 0.8482 0.8768; 0.3779 0.8503 0.6272; 0.3681 0.8479 0.3772; 0.3814 0.8523 0.1255; 0.4350 0.5876 0.8170; 0.3141 0.5864 0.5667; 0.4314 0.5841 0.3128; 0.3143 0.5812 0.0641; 0.3759 0.3554 0.8678; 0.3807 0.3500 0.6210; 0.3659 0.3517 0.3695; 0.3836 0.3551 0.1210; 0.4284 0.0895 0.8210; 0.3103 0.0844 0.5673; 0.4324 0.0854 0.3181; 0.2909 0.0827 0.0658; 0.1281 0.8855 0.8711; 0.1260 0.8975 0.6261; 0.1172 0.8966 0.3794; 0.1397 0.8752 0.1368; 0.1813 0.6546 0.8191; 0.0633 0.6608 0.5719; 0.1836 0.6573 0.3239; 0.0701 0.6418 0.0778; 0.1247 0.3934 0.8748; 0.1316 0.3954 0.6227; 0.1193 0.4018 0.3757; 0.1276 0.3541 0.1195; 0.1779 0.1560 0.8231; 0.0595 0.1709 0.5467; 0.1820 0.1605 0.3117"}}, "notes_on_the_results": {"doubts": ["In every method the tetragonal cell has distorted with the cell's own period, and only 55% of the Hf and Zr that could have eight bonds keep them. That can halve its permittivity."]}, "run_times": ["one phase's search with PET-MAD, and its r²SCAN+rVV10 relaxations in our DFT code, 3 runs (95 atoms): 402 to 1,576 s each on 4 vCPUs (AMD EPYC).", "one phase's search with PET-MAD, and its r²SCAN+rVV10 relaxations in our DFT code, 3 runs (95 atoms): 606 to 2,092 s each on 8 vCPUs (AMD EPYC).", "one phase's r²SCAN+rVV10 relaxations in our DFT code as a clamped film, with starts and steps from PET-MAD, 3 runs (95 atoms): 111 to 277 s each on 8 vCPUs (AMD EPYC, Intel Xeon).", "r²SCAN+rVV10 relaxations and responses to fields and strains, for 3 phases, in our DFT code (95 atoms): 10,893 s on 16 vCPUs (Intel Xeon).", "the phases relaxed again in r²SCAN, in our DFT code, with steps from PET-MAD (95 atoms): 579 s on 8 vCPUs (Intel Xeon).", "r²SCAN relaxations and responses to fields and strains, for 3 phases, in our DFT code (95 atoms): 1,884 s on 16 vCPUs (AMD EPYC).", "the phases relaxed again in PBEsol, in our DFT code, with steps from PET-MAD (95 atoms): 495 s on 8 vCPUs (Intel Xeon).", "PBEsol relaxations and responses to fields and strains, for 3 phases, in our DFT code (95 atoms): 2,594 s on 16 vCPUs (Intel Xeon).", "the phases relaxed again in LDA, in our DFT code, with steps from PET-MAD (95 atoms): 500 s on 8 vCPUs (Intel Xeon).", "LDA relaxations and responses to fields and strains, for 3 phases, in our DFT code (95 atoms): 1,318 s on 16 vCPUs (AMD EPYC).", "HSE06 single points in our DFT code, with a search for lower electronic states (95 atoms): 1,680 s on 16 vCPUs (Intel Xeon 6975P-C)."]}